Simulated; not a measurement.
{"formula": "CsNdP4O12", "space_group": "P2_1", "property": "large polarons", "method": {"name": "r²SCAN, by Fröhlich's model and Feynman's solution of it, from the band masses, the Born charges and the vibrations at Γ", "program": "our DFT code", "known_error": "In our tests on six simple semiconductors and halides, the electrons' coupling lay within 20% of the value that follows from measurements in five (listed by Devreese, arXiv:cond-mat/0004497) and was half of it in CuCl (whose measured phonon we took from memory), and holes, edges of d or f bands and compounds of Pb, Bi or Po weren't tested; none of those tests used our PAW files with 4f in the core."}, "notes": ["With 4f held in the core, the band edges are those of the other electrons, and the real crystal may have a 4f level between them.", "Masses are in electron masses, at the polar phonons' energy from each band edge, and α is the Fröhlich coupling. The model leaves out short-range forces, which can trap a carrier whatever its α.", "Here k is in the reciprocal vectors of the cell that is given.", "The remaining notes are on the crystal's structure and ground state.", "A real form can lie above another if it is made at high pressure or temperature. DFT can also misrank two forms, as r²SCAN puts rutile above anatase, and hcp Co above bcc.", "Nd is calculated as trivalent, with its 4f electrons held in the core, so their moment and levels are left out. Its PAW file is pslibrary's, regenerated with an added f projector that was set by agreement with VASP.", "The gap in r²SCAN is usually too narrow, but the 4f levels that are left out, above all Pr's and Tb's, can really lie inside a wide gap, and make the real one narrower still."], "structure": {"cell": {"a": 7.165, "b": 9.234, "c": 8.832, "beta": 99.6}, "sites": [["Cs", "2a", 0.1704, 0.0002, 0.1759], ["Nd", "2a", 0.2989, 0.1646, 0.6973], ["P", "2a", 0.1453, 0.5369, 0.5427], ["P", "2a", 0.1927, 0.5919, 0.2267], ["P", "2a", 0.4164, 0.3915, 0.0699], ["P", "2a", 0.4405, 0.773, 0.6256], ["O", "2a", 0.0091, 0.1369, 0.8164], ["O", "2a", 0.0405, 0.1116, 0.4918], ["O", "2a", 0.1579, 0.4004, 0.632], ["O", "2a", 0.225, 0.4653, 0.1099], ["O", "2a", 0.2247, 0.5054, 0.3867], ["O", "2a", 0.2919, 0.6467, 0.6386], ["O", "2a", 0.3455, 0.702, 0.2335], ["O", "2a", 0.3466, 0.9157, 0.5937], ["O", "2a", 0.36, 0.3194, 0.9204], ["O", "2a", 0.4244, 0.9972, 0.9087], ["O", "2a", 0.4216, 0.2198, 0.4696], ["O", "2a", 0.4532, 0.2671, 0.198]], "relaxed_in": "r²SCAN", "starting_structure": "a calculated one from the Materials Project"}, "values": {"electron_frohlich_coupling": 3.73, "electron_polaron_binding_meV": 173, "electron_polaron_mass_m_e": 1.3, "hole_frohlich_coupling": null, "hole_polaron_binding_meV": null, "hole_polaron_mass_m_e": null, "mean_longitudinal_polar_phonon_meV": 44}, "ground_state": {"method": "r²SCAN", "program": "our DFT code", "energy_above_hull_meV_per_atom": 7, "magnetic_order_without_4f_moments": "none"}, "notes_on_the_results": {"notes": ["ε∞ is 2.44 and ε₀ is 6.25, and 1/ε∞ − 1/ε₀, as a mean over directions, is 0.249. The longitudinal polar modes that screen most lie between 9 and 163 meV. One mean stands for them only roughly.", "Electrons, at Γ: the conductivity mass is 0.56, and α uses ⟨√m⟩² = 0.56. Summed over the polar modes, α is 3.73, and with a mean phonon of 44 meV the length √(ħ/2mω) is 12.4 Å. The polaron is bound by 173 meV, and its mass is 1.3.", "Holes, at the zone-boundary point k = (0.5, 0, 0): their bands are flat in some direction, so they have no mass, and the model doesn't apply.", "The remaining notes are on the crystal's structure and ground state.", "The crystal lies 7 meV per atom above another structure of this formula, a measured one (COD 1541197) in space group P2_1/c."]}, "run_times": {"this_property": ["Our DFT code, r²SCAN DFPT Γ-point phonons, permittivity and Born charges with their ground state (36 atoms, 20 k-points): 41 min on 16 vCPUs (Intel Xeon).", "Our DFT code, r²SCAN single point with band energies, 4 runs (36 atoms, 20 k-points): from 12 s (bands at 5 k-points) to 71 s (bands at 105 k-points) on 16 vCPUs (Intel Xeon), summing to 2.8 min.", "Together these used 12 vCPU-hours."]}}